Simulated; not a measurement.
{"formula": "MgCd3Te4", "space_group": "Amm2", "property": "point defect", "of": {"defect": "In on Cd's site", "site": ["Cd", "2a", 0, 0, 0.498]}, "method": {"name": "r²SCAN+rVV10 supercell at one k-point, searched from several starting structures in PBEsol, corrected for its size, and set against HSE06's band edges", "program": "VASP 6.6.1, with our DFT code for the band edges and the permittivity, and pydefect 0.10.1 for the correction", "known_error": "Twenty donors' levels were 0.15 eV from measured ones on average, but the seven deeper than 0.1 eV were 0.4 off and the worst 1.4; formation energies were 0.5 eV off for Schottky and Frenkel pairs, nearly all in halides, and a like calculation of neutral oxygen vacancies was 0.8 eV off."}, "notes": ["Charges from +1 to −1 were calculated, in a supercell of 48 atoms whose images lie 12.2 Å apart. There, at one mean-value k-point, away from Γ, VASP relaxed eleven defect structures with PBEsol, and then, with r²SCAN+rVV10, the best at each charge that the defect held. A relaxation stops, often at its first step in the second functional, once it is predicted to gain under 4 meV more in the first or 8 meV in the second, and that gain is counted. One that runs out of steps may have up to 50 meV left. The size correction (after Kumagai and Oba) uses a static permittivity of 9.5. Of two sites it is on the one that is lowest at a charge of +1, by 0.02 eV in PBEsol. Its other charges were started only there, and on another site its levels may differ.", "Only the nearest neighbours are listed, so longer bonds may be left out.", "The remaining notes are on the crystal's structure and ground state.", "The gap in r²SCAN+rVV10 is typically 20 to 30% too narrow, by our tests.", "With spin–orbit coupling a gap in r²SCAN+rVV10 is usually too narrow, so it needn't be nearer the real one than the gap without."], "caution": "Some of these results are doubtful; see the notes after them.", "structure": {"cell": {"a": 4.596, "b": 9.184, "c": 12.992}, "sites": [["Mg", "2a", 0, 0, 0], ["Cd", "2a", 0, 0, 0.498], ["Cd", "4e", 0.5, 0.2488, 0.249], ["Te", "2b", 0.5, 0, 0.1212], ["Te", "2b", 0.5, 0, 0.6239], ["Te", "4d", 0, 0.247, 0.8752]], "relaxed_in": "r²SCAN+rVV10", "starting_structure": "a calculated one, made by putting other elements into a structure from the Materials Project or the Crystallography Open Database and relaxing it with the learned potential PET-OMat"}, "values": {"host_band_gap_eV": 1.92, "stable_charges": [1, 0], "further_charges_may_be_stable": true, "transition_levels": [{"charges": "+1/0", "above_valence_band_eV": null, "below_conduction_band_eV": null}], "formation_energy_with_fermi_level_at_valence_band_top_eV": {"+1": -0.91, "0": null, "-1": 2.84}, "formation_energy_with_fermi_level_in_mid_gap_eV": 0.05, "growth_for_these_energies": {"favours_the_defect": "most", "chemical_potentials_from_elements_at_0_K_eV": {"In": -0.01, "Cd": -0.16}, "in_equilibrium_with": ["solid MgTe from the Materials Project", "solid InTe (structure by analogy)"]}, "unpaired_electrons": {"+1": 0, "0": 1}}, "ground_state": {"method": "r²SCAN+rVV10", "program": "our DFT code", "energy_above_hull_meV_per_atom": 2, "magnetic_order": "none"}, "notes_on_the_results": {"notes": ["Aligned by the mean electrostatic potential, HSE06's valence-band top lies 0.23 eV below r²SCAN+rVV10's, and its conduction-band bottom 0.16 eV above r²SCAN+rVV10's, whose gap is 1.52 eV with the supercell's settings. These values leave out spin–orbit coupling, which narrows the ground state's gap by 0.25 eV. Unless it is said below, a deep level stays put while those edges move, so its depth changes by that edge's shift.", "It isn't known whether the defect can turn negative.", "At a charge of +1, it has 4 Te at 2.80 Å, where Cd had 4 Te at 2.82 Å. At a charge of 0 the defect has the localised electron. 35% of its orbital is on one In, with 48% in all on four Te nearby. The In's 4 bonds to Te, of 2.80 Å, lengthen by 0.16 Å.", "At a charge of −1 it or the atoms near it can rearrange, but the best such structure that was found misses being stable by 0.08 eV where it comes nearest: it has 3 Te at 3.00 to 3.04 Å, 1 Mg at 3.15 Å and 2 Cd at 3.28 to 3.33 Å, where Cd had 4 Te at 2.82 Å (of which 1 Te is now 4.41 Å away), and lies 2.0 Å off the site.", "These energies put the crystal 2 meV per atom above its competing phases of other formulas, which is within the functional's error, so it is taken as level with them, which narrows the chemical potentials' range or fixes them.", "The following capture's numbers are only for information, and aren't settled, since the energy of one of its two charges isn't. At a charge of 0 the defect can capture a hole from the valence-band top, which frees 1.76 eV. The atoms then move, by 4.4 amu^½ Å in mass-weighted distance, and give 0.39 eV to phonons, so the emission peaks at 1.36 eV. Of that relaxation, 0.06 eV is the correction for the cell's size, mostly for the ions' polarisation beyond it. The motion and its forces are only those within the cell. By the forces that set off that motion, the phonons' mean energy is 15 meV, and so the Huang–Rhys factor is 26. That makes the band 0.18 eV wide at half its height in the cold, and 0.34 eV at 300 K. The two states' parabolas cross 1.2 eV up, which is the classical barrier to capture without light. Any error in HSE06's gap passes into these energies.", "At a charge of 0 the electron is loosely trapped. In our tests such ones came out up to 1.1 eV deeper than in HSE06, so that charge's energy and levels aren't settled.", "These numbers aren't settled, and are only for information. With the Fermi level at the valence-band top, the formation energy came out at 0.84 eV at a charge of 0. A localised carrier's energy is from an orbital of the distorted cell without it, and moves with its band edge from r²SCAN to HSE06. Counted from the valence-band top, the runs put the level (+1/0) at 1.76 eV.", "With the Fermi level less than 0.91 eV above the valence-band top its energy is below zero, so it would form until it had pushed the Fermi level back."]}, "run_times": {"this_property": ["Our DFT code, r²SCAN single point, 2 runs (8 atoms): 6 s (32 k-points) and 13 s (128 k-points) on 4 vCPUs (AMD EPYC).", "Our DFT code, r²SCAN single point with band energies, 3 runs (8 atoms): from 6 s (32 k-points, bands at 10 k-points) to 23 s (32 k-points, bands at 63 k-points) on 4 vCPUs, summing to 42 s.", "Our DFT code, HSE06 single point with band energies (8 atoms, 45 k-points, bands at 1 k-point): 48 s on 16 vCPUs (AMD EPYC).", "Our DFT code, r²SCAN DFPT Γ-point phonons, permittivity and Born charges with their ground state (8 atoms, 54 k-points, 250-point k-mesh for the density and further k-points of its own for the field's response): 3.9 min on 4 vCPUs (AMD EPYC 9R45).", "pydefect, finite-size charge corrections, 14 runs: 2 to 3 s each on 4 vCPUs, summing to 29 s.", "Its runs, timed or not, include those on the perfect crystal, and any on an element, but not those behind its hull of competing phases."]}}